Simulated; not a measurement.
{"title": "Zr dissolved in Ta₂C", "series": ["Guests in Ta₂C, on the Ta site", "Zr in conducting carbides, on a metal's site"], "method": "Plane-wave PAW DFT in our DFT code, in a neutral periodic cell of the ideal crystal, of fixed size, at 0 K, with no zero-point energy or spin–orbit coupling. The learned potential PET-OMat-S 1.0 proposed starting structures, and gives none of the values. r²SCAN relaxed them with quicker settings: a 2×2×2 k-mesh, a smearing of 0.2 eV, coarser grids, larger cores for a host's late metals, and plane waves that fade out around 390 eV. r²SCAN's energies are single points at those structures, on a 6×6×6 mesh (interpolated from a coarser one) with that cutoff at 390 eV and a search for lower electronic and magnetic states, and are extrapolated from a smearing of 0.1 eV to none. PBEsol, RPBE and optB86b-vdW gave single points on the coarse mesh, with spin only where r²SCAN has moments and with those structures stretched to each one's own lattice, and take r²SCAN's correction for the mesh. Tantalum has 13 valence electrons.", "definitions": "A solution energy is that of putting one guest atom in the crystal, and is positive where that costs energy. The guest comes from hexagonal close-packed Zr. A removed host atom goes to a reservoir at either of two limits. Each is where the host meets that pure element (body-centred cubic Ta; diamond) or, if that comes first, where the other element's vacancies cost nothing. Each method has its own limits, which are named as in r²SCAN. These are outer bounds, which ignore antisites, the host's other compounds and any that the guest would form. A relaxation volume is by how much the defect would swell the crystal at a fixed shape (which the bulk modulus also assumes), from the cell's pressure. The strain energy is roughly what that swelling would take off the solution energy, and hasn't been taken off. A route's highest saddle includes the making of any vacancy, and so is its activation energy in equilibrium, along its easiest direction. Routes and sites that aren't listed aren't compared, and may be lower.", "known_errors": "These solution energies haven't been checked against measurements. In compounds, activation energies were on average 51% off the measured ones, and 9 of 10 were too high. That misses our mark for the values. In tests, a final mesh 1.6 times as dense moved 9 solution energies by 0.03 eV on average (0.9% of their size, and 0.06 eV at most). Cells of twice the size moved 15 solution energies by 0.05 eV on average (1.4% of their size, and 0.19 eV at most). VASP in our DFT code's place moved 9 solution energies by 0.01 eV on average (0.3% of their size, and 0.03 eV at most).", "host": {"name": "Ta₂C", "structure": "anti-CdI₂ type", "space_group": "P-3m1 (164)", "r²SCAN lattice constants, Å": [3.11, 3.11, 4.942], "r²SCAN bulk modulus, GPa": 270, "supercell": "108 sites, at least 11.85 Å from their images", "formation energy, eV per atom": {"r²SCAN": -0.73, "PBEsol": -0.67, "RPBE": -0.66, "optB86b-vdW": -0.66}, "r²SCAN mean Bader charges, e": {"Ta": 1.0, "C": -2.01}, "r²SCAN chemical potentials, in eV from the pure elements'": {"Ta-rich": {"Ta": 0.0, "C": -2.19}, "C-rich": {"Ta": -1.1, "C": 0.0}}}, "sites": {"on the Ta site": {"solution energy, eV": {"against pure Ta": {"r²SCAN": 0.16, "PBEsol": 0.26, "RPBE": 0.21, "optB86b-vdW": 0.19}, "Ta-rich": {"r²SCAN": 0.16, "PBEsol": 0.26, "RPBE": 0.21, "optB86b-vdW": 0.19}, "C-rich": {"r²SCAN": -0.94, "PBEsol": -0.74, "RPBE": -0.78, "optB86b-vdW": -0.8}}, "agreement": "r²SCAN, PBEsol, RPBE and optB86b-vdW put its value against pure Ta from 0.16 to 0.26 eV, a spread of 62% of r²SCAN's value.", "in r²SCAN": {"guest's nearest atoms' distances, Å": {"C": [2.26, 2.26, 2.26]}, "guest's moment, μB": 0.0, "relaxation volume, Å³": 3.9, "those distances in the perfect crystal, Å": {"C": [2.19, 2.19, 2.19]}, "guest's distance from the site, Å": 0.05, "largest move of a host atom, Å": 0.04, "strain energy of the fixed cell, eV": 0.01, "atoms around the guest (x y z from it, Å)": "C -1.59 -0.92 1.33; C 0.00 1.83 1.33; C 1.59 -0.92 1.33; Ta 1.57 0.91 -2.42; Ta 0.00 -1.81 -2.42; Ta -1.57 0.91 -2.42; Ta 1.56 -2.70 0.05; Ta -1.56 2.70 0.06; Ta -3.12 0.00 0.06; Ta 3.12 0.00 0.05; Ta -1.56 -2.70 0.05; Ta 1.56 2.70 0.06; Ta 0.00 -1.79 2.56; Ta -1.55 0.90 2.56; Ta 1.55 0.90 2.56"}}}, "compared": {"Ta-rich": {"each route's highest saddle over the guest on its lowest site, eV": {"by Ta vacancies": {"r²SCAN": 8.72, "PBEsol": 8.82, "RPBE": 8.27, "optB86b-vdW": 8.61}}}, "C-rich": {"each route's highest saddle over the guest on its lowest site, eV": {"by Ta vacancies": {"r²SCAN": 7.63, "PBEsol": 7.82, "RPBE": 7.28, "optB86b-vdW": 7.61}}}}, "run_times": ["r²SCAN relaxation of the perfect supercell, in our DFT code (108 atoms): 64 s on 16 vCPUs (AMD EPYC).", "r²SCAN single points at the full cutoff, on the fine mesh with a search for lower electronic states, and on the coarse mesh, in our DFT code (108 atoms): 641 s on 16 vCPUs (AMD EPYC).", "single points in PBEsol, RPBE, optB86b-vdW, in our DFT code (108 atoms): 114 s on 8 vCPUs (AMD EPYC).", "relaxations of a reference crystal or molecule in each functional, in our DFT code, 8 runs (1 to 8 atoms): 4 to 23 s each on 8 vCPUs (AMD EPYC).", "a search for single sites' forms with the learned potential PET-OMat-S 1.0, which only proposes structures (108 atoms): 80 s on 4 vCPUs (AMD EPYC).", "r²SCAN relaxations of one site, in our DFT code (108 atoms): 68 s on 8 vCPUs (AMD EPYC 9755).", "r²SCAN single points at the full cutoff, on the fine mesh with a search for lower electronic states, and on the coarse mesh, in our DFT code (108 atoms): 26 s on one H100.", "single points in PBEsol, RPBE, optB86b-vdW, in our DFT code (108 atoms): 10 s on one H100."]}